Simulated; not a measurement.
{"formula": "NaCl", "space_group": "Fm-3m", "property": "lattice thermal conductivity", "of": {"temperature_K": 600}, "method": {"name": "the phonons' Boltzmann equation with three-phonon, four-phonon and isotope scattering, and wave-like tunnelling between branches, on forces from r²SCAN", "program": "The DFT code, phono3py 4.13 and FourPhonon 1.3, with our own scripts for the force constants", "known_error": "In our tests near 300 K, some in PBEsol, crystals that were too anharmonic for this method or had imaginary modes came out at 0.3 to 4 times the measured value."}, "notes": ["Wavevectors q are in the reciprocal axes of the conventional cell.", "The remaining notes are on the crystal's structure and ground state.", "The gap of a halide in r²SCAN is typically 25 to 35% too narrow, by our tests."], "caution": "Some of these results are doubtful; see the notes after them.", "structure": {"cell": {"a": 5.606}, "sites": [["Na", "4a", 0, 0, 0], ["Cl", "4b", 0.5, 0.5, 0.5]], "relaxed_in": "r²SCAN", "starting_structure": "a measured one from the Crystallography Open Database"}, "values": {"conductivity_W_per_m_K": null}, "measured": ["The measured thermal conductivity of the lattice is 7.1 W/(m K), at 300 K (quoted by Toher et al., arXiv:1407.7789, 2014).", "Defects scatter too, so a real sample's value tends to lie below a perfect crystal's."], "ground_state": {"method": "r²SCAN", "program": "dft", "energy_above_hull_meV_per_atom": 0, "magnetic_order": "none"}, "notes_on_the_results": {"notes": ["The conductivity isn't settled at 600 K, since in displacements as large as thermal motion's the cubic forces are 39.7% of the harmonic ones, and we trust this perturbation theory only up to 30%. The fitted force constants give no imaginary phonon.", "Its phonons' widths are on average 11.3% of their frequencies, where we trust this perturbation theory only up to 8%. Without four-phonon scattering, whose calculated rates are unsure once they are so high, the mean width would be 2.7%. The solution itself came to 2.52 W/(m K), as a mean over directions. That and the figures below may be far off, and count as no values. In our tests, crystals that were too anharmonic mostly came out at 0.4 to 0.9 times their measured conductivities, but CuI at 4 times. The force constants were fitted to the forces in 72 randomly displaced supercells, with Born charges found by perturbation theory with r²SCAN.", "The heat capacity is 1.86 MJ/(m³ K). In displacements as large as classical thermal motion's, the cubic forces are 40% of the harmonic ones. The strongest bonds set that figure, which says little of a loosely held atom. Over all the modes, most of which carry little heat, the phonons' widths are on average 11.3% of their frequencies, and would be 2.7% without four-phonon scattering. Four-phonon collisions make 42% of the scattering of those that carry the heat.", "Half of the heat is carried by phonons below 85 cm⁻¹, and nine tenths below 140, in a spectrum that reaches 262. Half is carried by free paths of over 4.7 nm, in modes that hold 5.7% of the heat capacity. Half is carried by phonons that are faster than 2.4 km/s, and half by those that live longer than 2.0 ps. These medians follow whichever modes still carry the heat, so more scattering can raise them.", "By frequency, in steps of 20 cm⁻¹ from zero, the shares of the heat are 12, 12, 11, 13, 16, 17, 9, 5 and 2%, with 3% above 180. By branch, counted from the lowest at each wavevector, they are 43, 30, 22, 2, 1 and 3%.", "These are the 8 modes with the largest shares of the heat on this mesh of 9,261 wavevectors, each with its number of equivalent wavevectors, its frequency, speed and lifetime, and their joint share: branch 2 at q = (2/21, 0, 0), ×6, 14 cm⁻¹, 2.5 km/s, 140 ps, 3.8%; branch 1 at q = (2/21, 0, 0), ×6, 14 cm⁻¹, 2.5 km/s, 140 ps, 3.8%; branch 1 at q = (2/21, 2/21, 0), ×12, 20 cm⁻¹, 2.5 km/s, 74 ps, 3.4%; branch 3 at q = (1/21, 1/21, 1/21), ×8, 22 cm⁻¹, 4.5 km/s, 24 ps, 3.1%; branch 1 at q = (4/21, 2/21, 0), ×24, 31 cm⁻¹, 2.4 km/s, 31 ps, 2.2%; branch 1 at q = (2/7, 2/21, 0), ×24, 43 cm⁻¹, 2.2 km/s, 16 ps, 1.0%; branch 1 at q = (5/21, 1/7, 1/21), ×48, 42 cm⁻¹, 2.5 km/s, 5.5 ps, 0.8%; branch 1 at q = (2/7, 4/21, 0), ×24, 50 cm⁻¹, 2.4 km/s, 12 ps, 0.8%. The modes nearest Γ also stand for the longer waves that the mesh misses, so their shares, and those of the lowest frequencies, depend on the mesh. The four-phonon rates are sampled at random, so the lifetime and share of a mode that is scattered mostly that way can be far off.", "It would be 146% higher without four-phonon scattering, 1% higher with one isotope of each element, and 1% lower by relaxation times, which treat every collision as resisting the flow. The rise without four-phonon scattering is more than those collisions' share suggests, partly since it rests on modes with little other scattering, which are sampled coarsely. Tunnelling between modes gives 9% of it, or 0.22 W/(m K), which is left out of the shares of the heat above. Tunnelling isn't calculated again for any figure in grains, with one isotope or without four-phonon scattering. Our own correction for the longest sound waves, which phono3py's mesh samples poorly, gives 5% of the conductivity. In grains of 100 nm, whose walls scatter every phonon, it is 2.13 W/(m K), or 85% as much.", "At 600 K its phonons are strongly damped. Heat then also shifts their frequencies, which is left out, and can change the value by a third or more.", "A separate calculation of its harmonic spectrum, by frozen waves, found no imaginary mode at its own wavevectors."]}, "run_times": {"this_property": ["Drawing of randomly displaced supercells: 1 s on 4 vCPUs (AMD EPYC).", "r²SCAN single point, 76 runs: from 4 s (18 atoms, 2×2×2 k-mesh) to 32 s (30 atoms, 2×2×2 k-mesh) on 4 vCPUs, summing to 12 min.", "r²SCAN DFPT permittivity and Born charges with their ground state (2 atoms, 6×6×6 k-mesh): 7 s on 4 vCPUs (Intel Xeon).", "phono3py and FourPhonon, phonon Boltzmann transport with three-phonon scattering and randomly sampled four-phonon processes, after a fit of force constants to given forces (2 atoms, 9,261 three-phonon q-points): 3.3 min on 16 vCPUs (AMD EPYC).", "Together these used 1.7 vCPU-hours."]}}